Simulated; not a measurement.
{"formula": "Sr2MnAlO5", "space_group": "Ima2", "property": "refractive index and optical absorption", "method": {"name": "r²SCAN+U by independent particles, moved to HSE06's gap, without excitons, local fields, phonons or spin–orbit coupling", "program": "dft", "known_error": "We have no test on magnets, and in our tests on 54 other crystals with direct gaps over 1.2 eV, it missed the refractive index measured below the gap by 3% on average."}, "notes": ["In a magnet one shift for all transitions is crude, and those within an ion's own shell, which colour many such crystals, are missing.", "The onsets share the error of HSE06's gap. In our tests on 44 magnetic insulators of 3d metals, HSE06 missed the measured gap, mostly an edge of absorption, by 0.7 eV on average, and was usually too wide.", "The remaining notes are on the crystal's structure and ground state.", "In our tests on oxides, the gap in r²SCAN with a U missed measured ones by 0.5 eV on average, and was about as often too wide as too narrow.", "r²SCAN+U can choose the wrong magnetic order, or give one to a crystal that really has none."], "caution": "The crystal's structure or ground state is in some doubt; see the notes after the results.", "values": {"refractive_index_at_long_wavelengths": 1.9, "electronic_permittivity": 3.61, "refractive_index_at_589_nm": 1.96, "refractive_index_at_589_nm_by_polarisation": {"along a": 1.82, "along b": 2.04, "along c": 2.0}, "birefringence_at_long_wavelengths": 0.168, "birefringence_at_589_nm": 0.215, "abbe_number": 19, "onset_of_direct_absorption_at_1_per_μm_eV": 3.08, "onset_above_band_gap_eV": 0.22, "onset_of_direct_absorption_at_10_per_μm_eV": 3.68, "direct_absorption_at_589_nm_per_μm": 0, "efficiency_of_an_ideal_solar_cell_0.5_μm_thick_by_direct_absorption_percent": 3.5}, "structure": {"cell": {"a": 15.853, "b": 5.549, "c": 5.356}, "sites": [["Sr", "8c", 0.1144, 0.0157, 0], ["Mn", "4a", 0, 0, 0.4969], ["Al", "4b", 0.25, 0.5732, 0.0316], ["O", "4b", 0.25, 0.657, 0.3524], ["O", "8c", 0.0065, 0.7481, 0.248], ["O", "8c", 0.15, 0.0531, 0.4809]], "relaxed_in": "r²SCAN+U (U = 1.7 eV on Mn)", "starting_structure": "a guess, made by putting other elements into another crystal's structure, and relaxing or resizing it with learned potentials"}, "ground_state": {"method": "r²SCAN+U", "program": "dft", "energy_above_hull_meV_per_atom": 3, "magnetic_order": "antiferromagnetic"}, "notes_on_the_results": {"notes": ["Every transition is moved up by 1.37 eV, which makes the least direct gap 2.99 eV, as in HSE06. The band gap in HSE06 is 2.87 eV, and without phonons nothing is absorbed between the two.", "The transition across r²SCAN+U's least direct gap, at Γ, is forbidden or nearly so: its Kane energy 2|p|²/m is under 0.01 eV. No transition at that point up to 3.0 eV higher has a mean Kane energy of 1 eV.", "Some polarisation reaches 1 per μm at 3.04 eV, and at 5.29 eV all of them do, a spread of 2.25 eV. By axis, it is first reached at 5.29 eV along a, 3.04 eV along b and 3.09 eV along c.", "Up to 10 eV, the mean ε₂, smoothed, has peaks of 1.1 at 3.8 eV and 4.1 at 6.5 eV.", "Sunlight (AM1.5G) offers 2.6 mA/cm² above the band gap of 2.87 eV, of which a film 500 nm thick on a mirror, with no reflection at its front, absorbs 1.5 by direct transitions. With only the radiative loss of a perfect absorber with that gap, a film's efficiency would be 3.5%.", "The remaining notes are on the crystal's structure and ground state.", "Against the structure on which the magnetic orders were first compared, the lowest one's relaxation strains the crystal by up to 2.3% and shifts atoms by up to 0.07 Å."]}, "run_times": {"this_property": ["HSE06 single point with band energies (18 atoms, 32 k-points, bands at 3 k-points, spin-polarised): 84 s on 16 vCPUs (AMD EPYC).", "r²SCAN+U single point with independent-particle optics, 2 runs (18 atoms, 200 k-points, spin-polarised): 61 s (1 k-point for the optics, 56 empty bands) and 11 min (82 empty bands) on 16 vCPUs (AMD EPYC).", "Together these used 3.7 vCPU-hours."]}}